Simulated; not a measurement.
{"pair": "Cl–Zr", "atomic_numbers": [17, 40], "series": ["Short-range repulsion between Cl and another atom", "Short-range repulsion between Zr and another atom"], "about": "The energy of two neutral atoms as they're pushed together, over that of the separate atoms in the same method. It sets how an ion scatters and slows in plasma etching, sputtering and implantation. Each value is that of the lowest electronic state found with the nuclei at rest. A real collision can be too fast to stay in that state, and can eject electrons, and in a solid the neighbours change the last few eV.", "method": "All-electron calculations in PySCF, spin-unrestricted, with scalar relativity (spin-free X2C), Gaussian nuclei, density fitting and no spin–orbit coupling. The basis is Dyall's uncontracted all-electron triple-zeta one, to which we added even-tempered diffuse functions, and d and f functions in its gaps. It has no counterpoise correction. Of the functionals, r²SCAN is the main one, and only ωB97M-V has a term for dispersion.", "search": "At each distance r²SCAN searched the spins and the numbers of filled σ, π, δ and φ orbitals, in the like double-zeta basis, with real orbitals and the symmetry C2v. It moved one electron at a time, tried the neighbouring distances' configurations and orbitals, and tried opposite spins on the two atoms. The other methods ranked up to twelve of its configurations within 2 eV of its lowest, in that basis. Its own lowest few and each of theirs were then run in the triple-zeta basis, where each method gives its lowest. They all start from r²SCAN's orbitals, so they can miss a state that it puts higher or lacks, as where Hartree–Fock would part the two spins further, or slide into another of the same symmetry. No solution's stability was tested, so one may be a saddle point, and too high. For each free atom, up to eight within 2 eV were run in every method. A d-block atom was also run from every high-spin filling of its s and d orbitals, and of their hybrids. Under about 100 eV, Hartree–Fock then made a like search of its own for the pair, and gives the lower of its two results. MP2 and CCSD(T) weren't run on that search's states.", "correlated_methods": "CCSD(T) is unrestricted MP2 in the triple-zeta basis, plus the difference between CCSD(T) and MP2 in the double-zeta one, without its highest empty orbitals. For the pair it's the lowest over the configurations that are lowest in r²SCAN, ωB97M-V or MP2. A run with an amplitude over 0.6 has broken down, and isn't counted, for the pair or for an atom. CCSD(T) also needs the same Hartree–Fock determinant in both bases. So under 100 eV it isn't given where a jump in the difference between their MP2 correlation energies suggests otherwise, as at about 0.2% of points. MP2 and CCSD(T) correlate the outer 19 of the 57 electrons, and are given only at distances where a gap still lies between those and the rest. In MP2 tests of four heavy pairs that freeze shallow shells, that raised the repulsion by up to 4% at 20 to 110 eV, and by up to 16% at a few eV.", "formulas": "ZBL, Kr–C and Molière aren't calculations of this pair. They're the general screened Coulomb formulas that simulators of sputtering and implantation use, with the last two on Firsov's screening length, as in SDTrimSP's manual (Mutzke et al., report IPP 2019-02).", "numerical_checks": "A sample of 89 pairs was searched again, about twice as widely. Atoms with open d shells are the hardest to search, and there is one such atom in 39 of those pairs, and two in 14. Of the sample's 1845 distances, the second search was over 0.05 eV lower at 5 (at worst by 0.08 eV, for Mg–La at 2.2 Å, or 4% of its energy of 2.11 eV), and the first at 4 (at worst by 0.12 eV, for Br–Zr at 2 Å, or 7.1% of its energy of -1.67 eV). At 24 test geometries of 12 pairs, a much finer grid, exact integrals on the same density, and dropping fewer nearly dependent functions each moved r²SCAN's repulsion by at most 0.004 eV, and at most 0.7%.", "lab_check": "This sort of pair hasn't been checked against measurements, which we have only for pairs of noble gases. Pairs of noble gases missed our check against 26 curves of 14 pairs, which were fitted to the scattering of fast beams between 1954 and 1974, and mostly come from one review (Leonas, Sov. Phys. Usp. 15, 266 (1973)). At the middles of those curves, from 0.4 to 78 eV, r²SCAN's closest approach is off by a mean 5.4% (the mark was 5%, the signed mean is +3.7% and the worst 13%), CCSD(T)'s by 5.4% and the ZBL formula's by 9.7%. In its changes between pairs, of a mean 0.61 Å, r²SCAN is off by 21% (the mark was a third), with the right sign in 219 of the 222 over 0.1 Å.", "doubts": ["CCSD(T) puts the free Zr atom's configuration that is lowest in r²SCAN 0.7 eV over another. So the two methods' curves end in unlike atoms, and r²SCAN's last few eV are less sure, as are the formulas' errors against them.", "Some of these results are doubtful; see the notes after them."], "free_atoms_in_r²SCAN": {"Cl": {"spin": 1, "highest_filled_level_eV": -8.44}, "Zr": {"spin": 4, "highest_filled_level_eV": -3.19, "spin_in_other_methods": {"LDA": 2, "ωB97M-V": 2, "Hartree–Fock": 2, "MP2": 2, "CCSD(T)": 2}}}, "energies_eV": [{"distance_Å": 0.25, "r²SCAN": 7471.2, "LDA": 7453.7, "PBE0": 7467.6, "ωB97M-V": 7472.1, "Hartree–Fock": 7480.0, "ZBL": 7451.2, "Kr–C": 7437.7, "Molière": 7388.4}, {"distance_Å": 0.3, "r²SCAN": 4895.5, "LDA": 4880.4, "PBE0": 4892.6, "ωB97M-V": 4896.4, "Hartree–Fock": 4903.2, "ZBL": 4860.6, "Kr–C": 4895.8, "Molière": 5017.7}, {"distance_Å": 0.35, "r²SCAN": 3405.0, "LDA": 3391.1, "PBE0": 3402.6, "ωB97M-V": 3406.0, "Hartree–Fock": 3413.7, "MP2": 3410.6, "CCSD(T)": 3411.4, "ZBL": 3307.4, "Kr–C": 3354.6, "Molière": 3567.1}, {"distance_Å": 0.4, "r²SCAN": 2439.4, "LDA": 2427.3, "PBE0": 2437.7, "ωB97M-V": 2440.6, "Hartree–Fock": 2450.2, "MP2": 2445.1, "CCSD(T)": 2446.5, "ZBL": 2326.0, "Kr–C": 2369.6, "Molière": 2619.8}, {"distance_Å": 0.45, "r²SCAN": 1736.9, "LDA": 1727.5, "PBE0": 1735.4, "ωB97M-V": 1737.6, "Hartree–Fock": 1743.5, "MP2": 1739.5, "CCSD(T)": 1740.7, "ZBL": 1679.9, "Kr–C": 1715.1, "Molière": 1970.0}, {"distance_Å": 0.5, "r²SCAN": 1264.9, "LDA": 1257.1, "PBE0": 1263.8, "ωB97M-V": 1265.7, "Hartree–Fock": 1270.7, "MP2": 1266.6, "CCSD(T)": 1267.8, "ZBL": 1240.0, "Kr–C": 1266.7, "Molière": 1507.7}, {"distance_Å": 0.6, "r²SCAN": 727.8, "LDA": 721.8, "PBE0": 727.3, "ωB97M-V": 728.8, "Hartree–Fock": 733.4, "MP2": 728.9, "CCSD(T)": 730.2, "ZBL": 711.3, "Kr–C": 725.4, "Molière": 916.4}, {"distance_Å": 0.7, "r²SCAN": 454.0, "LDA": 448.8, "PBE0": 453.6, "ωB97M-V": 454.9, "Hartree–Fock": 460.1, "MP2": 455.1, "CCSD(T)": 456.4, "ZBL": 429.9, "Kr–C": 437.2, "Molière": 576.2}, {"distance_Å": 0.8, "r²SCAN": 293.2, "LDA": 288.4, "PBE0": 292.7, "ωB97M-V": 293.8, "Hartree–Fock": 299.4, "MP2": 294.1, "CCSD(T)": 295.4, "ZBL": 270.0, "Kr–C": 273.9, "Molière": 370.7}, {"distance_Å": 0.9, "r²SCAN": 189.9, "LDA": 185.3, "PBE0": 189.3, "ωB97M-V": 190.2, "Hartree–Fock": 195.8, "MP2": 190.4, "CCSD(T)": 191.6, "ZBL": 174.7, "Kr–C": 176.8, "Molière": 242.5}, {"distance_Å": 1.0, "r²SCAN": 122.5, "LDA": 118.6, "PBE0": 122.2, "ωB97M-V": 123.2, "Hartree–Fock": 126.9, "MP2": 122.7, "CCSD(T)": 124.0, "ZBL": 115.8, "Kr–C": 116.7, "Molière": 160.7}, {"distance_Å": 1.1, "r²SCAN": 79.64, "LDA": 76.24, "PBE0": 79.32, "ωB97M-V": 80.03, "Hartree–Fock": 83.72, "MP2": 79.19, "CCSD(T)": 80.68, "ZBL": 78.4, "Kr–C": 78.44, "Molière": 107.6}, {"distance_Å": 1.2, "r²SCAN": 52.23, "LDA": 49.26, "PBE0": 51.84, "ωB97M-V": 52.6, "Hartree–Fock": 56.5, "MP2": 52.16, "CCSD(T)": 53.16, "ZBL": 54.02, "Kr–C": 53.45, "Molière": 72.59}, {"distance_Å": 1.3, "r²SCAN": 33.77, "LDA": 31.13, "PBE0": 33.45, "ωB97M-V": 33.98, "Hartree–Fock": 37.68, "MP2": 33.5, "CCSD(T)": 34.35, "ZBL": 37.83, "Kr–C": 36.81, "Molière": 49.34}, {"distance_Å": 1.4, "r²SCAN": 20.96, "LDA": 18.47, "PBE0": 20.56, "ωB97M-V": 21.02, "Hartree–Fock": 24.5, "MP2": 20.69, "CCSD(T)": 21.37, "ZBL": 26.88, "Kr–C": 25.58, "Molière": 33.74}, {"distance_Å": 1.5, "r²SCAN": 12.21, "LDA": 9.943, "PBE0": 11.83, "ωB97M-V": 12.22, "Hartree–Fock": 15.38, "MP2": 11.82, "CCSD(T)": 12.49, "ZBL": 19.37, "Kr–C": 17.9, "Molière": 23.19}, {"distance_Å": 1.6, "r²SCAN": 6.219, "LDA": 4.15, "PBE0": 5.864, "ωB97M-V": 6.171, "Hartree–Fock": 9.011, "MP2": 5.862, "CCSD(T)": 6.404, "ZBL": 14.13, "Kr–C": 12.6, "Molière": 16.01}, {"distance_Å": 1.8, "r²SCAN": -0.606, "LDA": -2.334, "PBE0": -0.909, "ωB97M-V": -0.762, "Hartree–Fock": 1.468, "MP2": -0.816, "CCSD(T)": -0.581, "ZBL": 7.779, "Kr–C": 6.328, "Molière": 7.716}, {"distance_Å": 2.0, "r²SCAN": -3.599, "LDA": -4.94, "PBE0": -3.745, "ωB97M-V": -3.72, "Hartree–Fock": -1.998, "MP2": -3.627, "CCSD(T)": -3.582, "ZBL": 4.452, "Kr–C": 3.224, "Molière": 3.765}], "closest_approach": {"about": "The turning point of a head-on collision with that energy in the centre-of-mass frame, by interpolating each method's energies.", "values": [{"energy_eV": 1, "distance_Å": {"r²SCAN": 1.736, "LDA": 1.676, "PBE0": 1.724, "ωB97M-V": 1.731, "Hartree–Fock": 1.819, "MP2": 1.726, "CCSD(T)": 1.738, "ZBL": 2.594, "Kr–C": 2.355, "Molière": 2.377}, "formulas'_errors_in_%_of_r²SCAN's_distance": {"ZBL": 49.4, "Kr–C": 35.7, "Molière": 36.9}, "of_the_methods_but_Hartree–Fock": {"spread_in_%_of_r²SCAN's_distance": 3.5, "against_ZBL": "all stop the atoms closer together"}}, {"energy_eV": 3, "distance_Å": {"r²SCAN": 1.675, "LDA": 1.626, "PBE0": 1.665, "ωB97M-V": 1.672, "Hartree–Fock": 1.745, "MP2": 1.666, "CCSD(T)": 1.678, "ZBL": 2.149, "Kr–C": 2.022, "Molière": 2.064}, "formulas'_errors_in_%_of_r²SCAN's_distance": {"ZBL": 28.3, "Kr–C": 20.7, "Molière": 23.2}, "of_the_methods_but_Hartree–Fock": {"spread_in_%_of_r²SCAN's_distance": 3.1, "against_ZBL": "all stop the atoms closer together"}}, {"energy_eV": 10, "distance_Å": {"r²SCAN": 1.533, "LDA": 1.499, "PBE0": 1.527, "ωB97M-V": 1.532, "Hartree–Fock": 1.582, "MP2": 1.527, "CCSD(T)": 1.537, "ZBL": 1.714, "Kr–C": 1.667, "Molière": 1.729}, "formulas'_errors_in_%_of_r²SCAN's_distance": {"ZBL": 11.8, "Kr–C": 8.7, "Molière": 12.8}, "of_the_methods_but_Hartree–Fock": {"spread_in_%_of_r²SCAN's_distance": 2.4, "against_ZBL": "all stop the atoms closer together"}}, {"energy_eV": 30, "distance_Å": {"r²SCAN": 1.326, "LDA": 1.308, "PBE0": 1.323, "ωB97M-V": 1.327, "Hartree–Fock": 1.354, "MP2": 1.324, "CCSD(T)": 1.33, "ZBL": 1.367, "Kr–C": 1.356, "Molière": 1.431}, "formulas'_errors_in_%_of_r²SCAN's_distance": {"ZBL": 3.1, "Kr–C": 2.3, "Molière": 8.0}, "of_the_methods_but_Hartree–Fock": {"spread_in_%_of_r²SCAN's_distance": 1.7, "against_ZBL": "all stop the atoms closer together"}}, {"energy_eV": 100, "distance_Å": {"r²SCAN": 1.047, "LDA": 1.038, "PBE0": 1.046, "ωB97M-V": 1.048, "Hartree–Fock": 1.057, "MP2": 1.046, "CCSD(T)": 1.05, "ZBL": 1.037, "Kr–C": 1.038, "Molière": 1.118}, "formulas'_errors_in_%_of_r²SCAN's_distance": {"ZBL": -0.9, "Kr–C": -0.8, "Molière": 6.8}, "of_the_methods_but_Hartree–Fock": {"spread_in_%_of_r²SCAN's_distance": 1.1, "against_ZBL": "all stop the atoms farther apart"}}, {"energy_eV": 300, "distance_Å": {"r²SCAN": 0.795, "LDA": 0.791, "PBE0": 0.794, "ωB97M-V": 0.795, "Hartree–Fock": 0.8, "MP2": 0.795, "CCSD(T)": 0.796, "ZBL": 0.777, "Kr–C": 0.78, "Molière": 0.849}, "formulas'_errors_in_%_of_r²SCAN's_distance": {"ZBL": -2.3, "Kr–C": -1.8, "Molière": 6.9}, "of_the_methods_but_Hartree–Fock": {"spread_in_%_of_r²SCAN's_distance": 0.7, "against_ZBL": "all stop the atoms farther apart"}}, {"energy_eV": 1000, "distance_Å": {"r²SCAN": 0.54, "LDA": 0.539, "PBE0": 0.54, "ωB97M-V": 0.541, "Hartree–Fock": 0.541, "MP2": 0.541, "CCSD(T)": 0.541, "ZBL": 0.537, "Kr–C": 0.541, "Molière": 0.582}, "formulas'_errors_in_%_of_r²SCAN's_distance": {"ZBL": -0.6, "Kr–C": 0.1, "Molière": 7.7}, "of_the_methods_but_Hartree–Fock": {"spread_in_%_of_r²SCAN's_distance": 0.3, "against_ZBL": "all stop the atoms farther apart"}}, {"energy_eV": 3000, "distance_Å": {"r²SCAN": 0.3687, "LDA": 0.3681, "PBE0": 0.3686, "ωB97M-V": 0.3688, "Hartree–Fock": 0.3692, "MP2": 0.3694, "CCSD(T)": 0.3695, "ZBL": 0.3634, "Kr–C": 0.3656, "Molière": 0.3775}, "formulas'_errors_in_%_of_r²SCAN's_distance": {"ZBL": -1.4, "Kr–C": -0.8, "Molière": 2.4}, "of_the_methods_but_Hartree–Fock": {"spread_in_%_of_r²SCAN's_distance": 0.4, "against_ZBL": "all stop the atoms farther apart"}}]}, "momentum_transfer_cross_section": {"about": "The classical scattering integral of 1 − cos θ over the impact area, at that energy in the centre-of-mass frame, by our own quadrature. A calculated curve counts only where it's positive, so the pair's attraction is left out. The nuclear stopping is the energy that the moving atom loses to one at rest, integrated over the impact area, and so is that area times half its loss in a head-on collision. It's for the elements' mean masses, and leaves out electronic stopping.", "values": [{"energy_eV": 100, "area_Å²": {"r²SCAN": 4.07, "LDA": 3.99, "PBE0": 4.06, "ωB97M-V": 4.08, "Hartree–Fock": 4.18, "MP2": 4.07, "CCSD(T)": 4.1, "ZBL": 4.01, "Kr–C": 4.01, "Molière": 4.59}, "formulas'_errors_in_%_of_r²SCAN's_area": {"ZBL": -1.5, "Kr–C": -1.5, "Molière": 12.7}, "nuclear_stopping": {"Cl on Zr": {"energy_in_the_laboratory_eV": 139, "eV_Å²": {"r²SCAN": 228.0, "ZBL": 224.0}}, "Zr on Cl": {"energy_in_the_laboratory_eV": 357, "eV_Å²": {"r²SCAN": 586.0, "ZBL": 577.0}}}}, {"energy_eV": 300, "area_Å²": {"r²SCAN": 2.45, "LDA": 2.42, "PBE0": 2.44, "ωB97M-V": 2.45, "Hartree–Fock": 2.48, "MP2": 2.45, "CCSD(T)": 2.46, "ZBL": 2.32, "Kr–C": 2.34, "Molière": 2.76}, "formulas'_errors_in_%_of_r²SCAN's_area": {"ZBL": -5.1, "Kr–C": -4.3, "Molière": 12.9}, "nuclear_stopping": {"Cl on Zr": {"energy_in_the_laboratory_eV": 417, "eV_Å²": {"r²SCAN": 411.0, "ZBL": 390.0}}, "Zr on Cl": {"energy_in_the_laboratory_eV": 1072, "eV_Å²": {"r²SCAN": 1060.0, "ZBL": 1000.0}}}}, {"energy_eV": 1000, "area_Å²": {"r²SCAN": 1.2, "LDA": 1.19, "PBE0": 1.2, "ωB97M-V": 1.2, "Hartree–Fock": 1.2, "MP2": 1.2, "CCSD(T)": 1.2, "ZBL": 1.16, "Kr–C": 1.18, "Molière": 1.39}, "formulas'_errors_in_%_of_r²SCAN's_area": {"ZBL": -2.9, "Kr–C": -1.7, "Molière": 15.9}, "nuclear_stopping": {"Cl on Zr": {"energy_in_the_laboratory_eV": 1389, "eV_Å²": {"r²SCAN": 670.0, "ZBL": 650.0}}, "Zr on Cl": {"energy_in_the_laboratory_eV": 3573, "eV_Å²": {"r²SCAN": 1720.0, "ZBL": 1670.0}}}}, {"energy_eV": 3000, "area_Å²": {"r²SCAN": 0.574, "LDA": 0.572, "PBE0": 0.574, "ωB97M-V": 0.574, "Hartree–Fock": 0.575, "MP2": 0.575, "CCSD(T)": 0.575, "ZBL": 0.559, "Kr–C": 0.567, "Molière": 0.632}, "formulas'_errors_in_%_of_r²SCAN's_area": {"ZBL": -2.7, "Kr–C": -1.2, "Molière": 10.1}, "nuclear_stopping": {"Cl on Zr": {"energy_in_the_laboratory_eV": 4166, "eV_Å²": {"r²SCAN": 964.0, "ZBL": 938.0}}, "Zr on Cl": {"energy_in_the_laboratory_eV": 10720, "eV_Å²": {"r²SCAN": 2480.0, "ZBL": 2410.0}}}}]}, "electronic_states": {"about": "In r²SCAN. The screening is the energy as a share of the bare nuclei's repulsion. The spin is the excess of electrons with one spin over those with the other, or 2S. Where S² is well over S(S + 1), the determinant mixes several spin states, and its spin needn't be the true ground state's. Other methods' spins are given where their lowest configuration's differs. A dipole is positive if the second atom's end is. The next configuration's energy is over the lowest's, and is given only where one that was run lies within 1 eV. It has to differ in its numbers of σ, π, δ or φ electrons, or of doubly filled orbitals.", "values": [{"distance_Å": 0.25, "screening": 0.191, "electrons": "24 σ, 25 π, 8 δ", "spin": 1, "S²": 0.79, "highest_filled_level_eV": -3.96, "dipole_D": 0.53, "spin_in_other_methods": {"Hartree–Fock": 3}, "next_configuration_eV": 0.06, "starts_tried": 10}, {"distance_Å": 0.3, "screening": 0.15, "electrons": "23 σ, 26 π, 8 δ", "spin": 3, "S²": 3.75, "highest_filled_level_eV": -4.04, "dipole_D": 1.21, "spin_in_other_methods": {"LDA": 1, "PBE0": 1, "ωB97M-V": 1}, "next_configuration_eV": 0.08, "starts_tried": 13}, {"distance_Å": 0.35, "screening": 0.122, "electrons": "24 σ, 25 π, 8 δ", "spin": 1, "S²": 0.79, "highest_filled_level_eV": -3.63, "dipole_D": -1.0, "spin_in_other_methods": {"Hartree–Fock": 3, "MP2": 3}, "next_configuration_eV": 0.01, "starts_tried": 12}, {"distance_Å": 0.4, "screening": 0.0997, "electrons": "25 σ, 24 π, 8 δ", "spin": 1, "S²": 0.75, "highest_filled_level_eV": -3.13, "dipole_D": -0.86, "starts_tried": 8}, {"distance_Å": 0.45, "screening": 0.0798, "electrons": "25 σ, 24 π, 8 δ", "spin": 1, "S²": 0.75, "highest_filled_level_eV": -2.9, "dipole_D": -1.38, "starts_tried": 7}, {"distance_Å": 0.5, "screening": 0.0646, "electrons": "25 σ, 24 π, 8 δ", "spin": 1, "S²": 0.75, "highest_filled_level_eV": -2.98, "dipole_D": -1.22, "starts_tried": 6}, {"distance_Å": 0.6, "screening": 0.0446, "electrons": "25 σ, 24 π, 8 δ", "spin": 1, "S²": 0.75, "highest_filled_level_eV": -3.05, "dipole_D": -1.14, "next_configuration_eV": 0.78, "starts_tried": 6}, {"distance_Å": 0.7, "screening": 0.0325, "electrons": "24 σ, 25 π, 8 δ", "spin": 1, "S²": 0.75, "highest_filled_level_eV": -2.6, "dipole_D": 1.84, "next_configuration_eV": 0.15, "starts_tried": 6}, {"distance_Å": 0.8, "screening": 0.024, "electrons": "24 σ, 25 π, 8 δ", "spin": 1, "S²": 0.76, "highest_filled_level_eV": -2.86, "dipole_D": 1.66, "next_configuration_eV": 0.54, "starts_tried": 15}, {"distance_Å": 0.9, "screening": 0.0175, "electrons": "25 σ, 24 π, 8 δ", "spin": 1, "S²": 0.75, "highest_filled_level_eV": -3.22, "dipole_D": 0.04, "next_configuration_eV": 0.06, "starts_tried": 20}, {"distance_Å": 1.0, "screening": 0.0125, "electrons": "25 σ, 25 π, 7 δ", "spin": 3, "S²": 3.76, "highest_filled_level_eV": -3.39, "dipole_D": 1.34, "spin_in_other_methods": {"LDA": 1, "PBE0": 1, "ωB97M-V": 1, "Hartree–Fock": 5, "MP2": 1, "CCSD(T)": 1}, "next_configuration_eV": 0.0, "starts_tried": 23}, {"distance_Å": 1.1, "screening": 0.00895, "electrons": "26 σ, 24 π, 7 δ", "spin": 1, "S²": 0.76, "highest_filled_level_eV": -2.68, "dipole_D": 0.71, "spin_in_other_methods": {"PBE0": 3, "ωB97M-V": 3, "Hartree–Fock": 5}, "next_configuration_eV": 0.07, "starts_tried": 23}, {"distance_Å": 1.2, "screening": 0.0064, "electrons": "27 σ, 24 π, 6 δ", "spin": 3, "S²": 3.76, "highest_filled_level_eV": -3.55, "dipole_D": -0.69, "spin_in_other_methods": {"Hartree–Fock": 5}, "next_configuration_eV": 0.48, "starts_tried": 25}, {"distance_Å": 1.3, "screening": 0.00448, "electrons": "27 σ, 24 π, 6 δ", "spin": 3, "S²": 3.76, "highest_filled_level_eV": -3.04, "dipole_D": -0.19, "spin_in_other_methods": {"LDA": 1, "PBE0": 1, "ωB97M-V": 1, "MP2": 1, "CCSD(T)": 1}, "next_configuration_eV": 0.11, "starts_tried": 21}, {"distance_Å": 1.4, "screening": 0.003, "electrons": "28 σ, 24 π, 5 δ", "spin": 1, "S²": 0.76, "highest_filled_level_eV": -3.62, "dipole_D": 0.1, "next_configuration_eV": 0.18, "starts_tried": 19}, {"distance_Å": 1.5, "screening": 0.00187, "electrons": "28 σ, 24 π, 5 δ", "spin": 1, "S²": 0.76, "highest_filled_level_eV": -3.58, "dipole_D": 0.4, "next_configuration_eV": 0.26, "starts_tried": 19}, {"distance_Å": 1.6, "screening": 0.00102, "electrons": "28 σ, 24 π, 5 δ", "spin": 1, "S²": 0.77, "highest_filled_level_eV": -3.61, "dipole_D": 0.49, "next_configuration_eV": 0.25, "starts_tried": 19}, {"distance_Å": 1.8, "screening": -0.000111, "electrons": "28 σ, 24 π, 5 δ", "spin": 1, "S²": 0.79, "highest_filled_level_eV": -3.7, "dipole_D": 0.51, "next_configuration_eV": 0.09, "starts_tried": 20}, {"distance_Å": 2.0, "screening": -0.000735, "electrons": "27 σ, 24 π, 6 δ", "spin": 3, "S²": 3.76, "highest_filled_level_eV": -2.95, "dipole_D": 2.55, "spin_in_other_methods": {"LDA": 1, "PBE0": 1, "ωB97M-V": 1, "Hartree–Fock": 1, "MP2": 1, "CCSD(T)": 1}, "next_configuration_eV": 0.11, "starts_tried": 20}]}, "convergence_with_the_basis": [{"distance_Å": 0.35, "r²SCAN_eV": {"double_zeta": 3429.2, "triple_zeta": 3405.0, "quadruple_zeta": 3402.1}, "triple_over_quadruple_in_%": 0.1}, {"distance_Å": 0.8, "r²SCAN_eV": {"double_zeta": 295.6, "triple_zeta": 293.2, "quadruple_zeta": 292.4}, "triple_over_quadruple_in_%": 0.2}, {"distance_Å": 1.3, "r²SCAN_eV": {"double_zeta": 34.26, "triple_zeta": 33.77, "quadruple_zeta": 33.65}, "triple_over_quadruple_in_%": 0.3}, {"distance_Å": 1.6, "r²SCAN_eV": {"double_zeta": 6.331, "triple_zeta": 6.219, "quadruple_zeta": 6.166}, "triple_over_quadruple_in_%": 0.8}], "against_VASP": {"about": "How close VASP's PAW files can come. These are other runs than those above: r²SCAN without spin and with Fermi smearing of 0.3 eV, for the pair and its atoms, so that both codes treat spin and occupations alike. The values are free energies. VASP had its PBE-made files, a cubic box of 11 Å and the stated cutoff. Its error is against PySCF with all electrons, and includes those of its frozen cores, its overlapping spheres, its cutoff and its box, and that of PySCF's basis. The box's reached 3.5% in tests with Cs, at 3 eV. VASP's error is given as a percentage only where the all-electron repulsion is over 3 eV. A null is a run that didn't converge or finish, as VASP's may not where its spheres overlap far.", "values": [{"distance_Å": 0.9, "all_electrons_eV": 189.0, "VASP_eV": {"Cl and Zr_sv at 400 eV": 156.1, "Cl_h and Zr_sv_GW at 900 eV": 185.6}, "error_in_%": {"Cl and Zr_sv at 400 eV": -17.4, "Cl_h and Zr_sv_GW at 900 eV": -1.8}}, {"distance_Å": 1.0, "all_electrons_eV": 121.7, "VASP_eV": {"Cl and Zr_sv at 400 eV": 106.2, "Cl_h and Zr_sv_GW at 900 eV": 119.8}, "error_in_%": {"Cl and Zr_sv at 400 eV": -12.7, "Cl_h and Zr_sv_GW at 900 eV": -1.5}}, {"distance_Å": 1.1, "all_electrons_eV": 78.84, "VASP_eV": {"Cl and Zr_sv at 400 eV": 71.78, "Cl_h and Zr_sv_GW at 900 eV": 77.6}, "error_in_%": {"Cl and Zr_sv at 400 eV": -9.0, "Cl_h and Zr_sv_GW at 900 eV": -1.6}}, {"distance_Å": 1.2, "all_electrons_eV": 51.81, "VASP_eV": {"Cl and Zr_sv at 400 eV": 48.0, "Cl_h and Zr_sv_GW at 900 eV": 51.07}, "error_in_%": {"Cl and Zr_sv at 400 eV": -7.4, "Cl_h and Zr_sv_GW at 900 eV": -1.4}}, {"distance_Å": 1.3, "all_electrons_eV": 33.15, "VASP_eV": {"Cl and Zr_sv at 400 eV": 31.3, "Cl_h and Zr_sv_GW at 900 eV": 32.81}, "error_in_%": {"Cl and Zr_sv at 400 eV": -5.6, "Cl_h and Zr_sv_GW at 900 eV": -1.0}}, {"distance_Å": 1.4, "all_electrons_eV": 20.31, "VASP_eV": {"Cl and Zr_sv at 400 eV": 19.47, "Cl_h and Zr_sv_GW at 900 eV": 20.11}, "error_in_%": {"Cl and Zr_sv at 400 eV": -4.2, "Cl_h and Zr_sv_GW at 900 eV": -1.0}}, {"distance_Å": 1.5, "all_electrons_eV": 11.58, "VASP_eV": {"Cl and Zr_sv at 400 eV": 11.12, "Cl_h and Zr_sv_GW at 900 eV": 11.44}, "error_in_%": {"Cl and Zr_sv at 400 eV": -3.9, "Cl_h and Zr_sv_GW at 900 eV": -1.2}}, {"distance_Å": 1.6, "all_electrons_eV": 5.603, "VASP_eV": {"Cl and Zr_sv at 400 eV": 5.32, "Cl_h and Zr_sv_GW at 900 eV": 5.492}, "error_in_%": {"Cl and Zr_sv at 400 eV": -5.1, "Cl_h and Zr_sv_GW at 900 eV": -2.0}}, {"distance_Å": 1.8, "all_electrons_eV": -1.203, "VASP_eV": {"Cl and Zr_sv at 400 eV": -1.303, "Cl_h and Zr_sv_GW at 900 eV": -1.263}}, {"distance_Å": 2.0, "all_electrons_eV": -4.085, "VASP_eV": {"Cl and Zr_sv at 400 eV": -4.121, "Cl_h and Zr_sv_GW at 900 eV": -4.115}}, {"distance_Å": 2.2, "all_electrons_eV": -5.012, "VASP_eV": {"Cl and Zr_sv at 400 eV": -5.032, "Cl_h and Zr_sv_GW at 900 eV": -5.027}}]}, "notes_on_the_results": {"doubts": ["At 1.8, 2 Å a coupled-cluster amplitude is over 0.25, so one determinant describes the pair poorly, and MP2 and CCSD(T) are less sure there."]}, "run_times": ["a free atom's levels in PySCF, in r²SCAN and then Hartree–Fock, to choose its frozen core, 2 runs (1 atoms): 2 to 7 s each on 16 vCPUs (AMD EPYC).", "all-electron runs of a free atom in PySCF: a search of its configurations in r²SCAN, and then LDA, PBE0, ωB97M-V, Hartree–Fock, MP2 and CCSD(T), 2 runs (1 atoms): 6 to 171 s each on 16 vCPUs (AMD EPYC, Intel Xeon).", "all-electron runs of the pair at each distance in PySCF: a search of its configurations in r²SCAN, and then LDA, PBE0, ωB97M-V, Hartree–Fock, MP2 and CCSD(T) (2 atoms): 2,212 s on 32 vCPUs (Intel Xeon).", "a search of the pair's configurations, in all-electron Hartree–Fock in PySCF (2 atoms): 1,060 s on 16 vCPUs (Intel Xeon).", "all-electron runs of a free atom in PySCF, from each high-spin filling of its s and d orbitals: r²SCAN, LDA, PBE0, ωB97M-V, Hartree–Fock, MP2 and CCSD(T) (1 atoms): 260 s on 16 vCPUs (AMD EPYC).", "all-electron r²SCAN single points without spin in PySCF, of the pair and its atoms (2 atoms): 72 s on 16 vCPUs (AMD EPYC)."]}